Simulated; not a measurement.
{"formula": "CaC2", "space_group": "I4/mmm", "property": "the formation energy and the cohesive energy", "method": {"name": "the RPA on formation and cohesion, starting from the crystal as relaxed in r²SCAN", "program": "VASP 6.6.1", "as_run": ["VASP calculated the energy by the RPA, with exact exchange, on r²SCAN's orbitals, for the structure that r²SCAN relaxed, and moved no atom."], "by_quantity": ["formation energy, cohesive energy: RPA"], "in_general": "Exact exchange plus correlation in the random-phase approximation (RPA), on r²SCAN's orbitals, for the relaxed crystal, its elements and most free atoms, without vibrations. It takes metals and magnets. In our tests it missed 41 measured formation enthalpies by 0.05 eV per atom on average, and r²SCAN by 0.07. Twelve light insulators' cohesive energies were 0.1 to 0.4 eV per atom below the measurements in Goldzak et al. (2022). VASP gives the exchange and correlation energies. In a second check, our DFT code repeats them for the crystal and most elements, but no free atom. Our own scripts combine and extrapolate runs with several cutoffs, k-meshes, boxes and frozen cores.", "caveats": ["The error is judged from the changes with the k-mesh and from tests against a second program. The cohesive energy's error also has an allowance for the free atoms, which is largest, and partly a guess, for an open d shell. Both errors leave out the RPA's own error.", "The RPA's orbitals, r²SCAN's and not PBEsol's, were chosen here partly because they matched measured energies and volumes slightly better, in tests that may have included this crystal."]}, "notes": ["VASP calculated the energy by the RPA, with exact exchange, on r²SCAN's orbitals, for the structure that r²SCAN relaxed, and moved no atom.", "The error is judged from the changes with the k-mesh and from tests against a second program. The cohesive energy's error also has an allowance for the free atoms, which is largest, and partly a guess, for an open d shell. Both errors leave out the RPA's own error. Between two forms of one formula the elements cancel, which usually leaves an error of 0.01 to 0.025 eV per atom. The calculations went as far as 125 k-points for CaC₂, with reduced cutoffs on the finest mesh."], "values": {"formation_energy_by_the_RPA_in_eV_per_atom": -0.23, "cohesive_energy_by_the_RPA_in_eV_per_atom": 5.48}, "structure": {"cell": {"a": 3.866, "c": 6.393}, "sites": [["Ca", "2a", 0, 0, 0], ["C", "4e", 0, 0, 0.4021]], "relaxed_in": "r²SCAN", "starting_structure": "a calculated one from the Materials Project"}, "notes_on_the_results": {"notes": ["Formation energy by the RPA: −0.23 ± 0.03 eV per atom, from fcc Ca (space group Fm-3m) and graphite (space group P6_3/mmc), whose energies were found beforehand. Solid Ca and C are as r²SCAN+rVV10 relaxed them.", "r²SCAN itself gives a formation energy of −0.139 eV per atom.", "Cohesive energy by the RPA: 5.48 ± 0.05 eV per atom, from free atoms, without zero-point motion. For comparison, it gives 1.56 for fcc Ca and 7.10 for graphite, in eV per atom.", "r²SCAN itself gives a cohesive energy of 5.91 eV per atom. On the same structure as the RPA, exact exchange alone gives 4.0 eV per atom."], "on_the_method": {"uncertainty_of_the_calculation": {"formation energy": "0.03 eV per atom", "cohesive energy": "0.05 eV per atom"}}}, "run_times": {"this_calculation": ["Choice of k-meshes: 2 s on 4 vCPUs (AMD EPYC).", "VASP, r²SCAN ground state, 4 runs (3 atoms): from 16 s (54 k-points) to 37 s (864 k-points) on 16 vCPUs (Intel Xeon), summing to 87 s.", "VASP, RPA@r²SCAN total energy with its ground state (3 atoms, 16 k-points, 540 eV cutoff, all bands, 360 eV response cutoff): 2.5 min on 16 vCPUs (Intel Xeon).", "VASP, RPA@r²SCAN total energy at reduced cutoffs with its ground state, 3 runs (3 atoms, 400 eV cutoff, bands to 220 eV, 150 eV response cutoff): from 22 s (16 k-points) to 1.8 min (5×5×5 k-mesh) on 16 vCPUs (Intel Xeon), summing to 2.8 min.", "Together these used 1.8 vCPU-hours."]}}